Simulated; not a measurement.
{"material": "amorphous Ge₁₄S₄₇Se₂₃Te₁₆", "nominal_atomic_percent": {"Ge": 14.0, "S": 47.0, "Se": 23.0, "Te": 16.0}, "how_its_cells_were_made": "A learned potential (a NEP) cooled 6 melts of about 100 atoms (starting temperature 1200 K) at 0.7 K/ps, under 0.3 GPa, and another, PET-MAD, annealed them. VASP, in r²SCAN+rVV10 without spin, then relaxed each glass's atoms and volume at 0 K. The melts were cooled under a load, which was chosen to bring six trial glasses near their measured densities. So fast a quench leaves more disorder than a real glass has, and the composition may really crystallise or unmix.", "cell": "Number 5 of 6. One cell's values scatter about the glass's.", "atoms_in_the_cell": {"Ge": 14, "S": 47, "Se": 23, "Te": 16}, "structure": {"method": "A learned potential's quench, last relaxed in r²SCAN+rVV10 by our DFT code.", "cubic_cell_side_angstrom": 14.284, "positions_angstrom": {"Ge": [[12.99, 6.42, 3.48], [6.89, 4.97, 8.44], [7.99, 11.38, 1.19], [13.49, 7.7, 6.6], [9.84, 1.42, 5.09], [0.92, 4.73, 5.51], [3.71, 10.34, 4.51], [10.46, 7.96, 5.15], [12.89, 7.99, 0.38], [10.03, 1.81, 2.12], [12.9, 1.62, 0.43], [1.55, 2.02, 0.41], [10.25, 9.53, 0.79], [5.86, 12.68, 2.65]], "S": [[5.87, 11.74, 0.6], [14.05, 8.12, 4.47], [12.55, 7.29, 10.0], [5.98, 4.54, 2.42], [6.99, 7.13, 9.15], [3.14, 0.65, 13.77], [14.23, 2.56, 13.19], [3.35, 10.28, 6.72], [5.93, 3.59, 0.63], [11.19, 10.08, 4.87], [1.74, 2.8, 6.27], [9.52, 11.29, 13.88], [5.14, 5.64, 11.49], [5.77, 11.18, 4.3], [2.86, 3.38, 3.19], [8.08, 13.0, 2.74], [0.08, 8.65, 13.13], [3.78, 8.16, 4.07], [5.7, 7.95, 7.72], [11.82, 8.95, 10.9], [3.1, 3.2, 10.44], [2.05, 7.09, 10.79], [10.61, 12.71, 7.4], [4.35, 12.79, 10.07], [10.8, 6.8, 3.26], [8.53, 9.45, 2.21], [8.43, 1.18, 0.65], [4.36, 2.12, 9.2], [2.58, 3.88, 1.18], [8.18, 0.47, 6.29], [9.03, 2.99, 3.73], [1.98, 10.17, 1.52], [11.46, 3.17, 1.1], [11.26, 2.36, 6.54], [13.53, 9.59, 7.81], [6.8, 7.96, 13.45], [11.88, 14.03, 14.07], [11.45, 6.82, 6.78], [2.68, 5.19, 4.14], [2.91, 13.2, 0.49], [1.32, 13.29, 11.58], [4.84, 4.86, 7.46], [13.87, 6.28, 1.43], [8.44, 4.51, 6.91], [13.32, 4.4, 4.36], [7.35, 3.66, 10.23], [4.1, 6.73, 7.99]], "Se": [[10.65, 7.49, 13.95], [6.65, 6.66, 2.14], [4.13, 3.72, 12.3], [11.07, 0.14, 3.46], [4.52, 0.33, 5.29], [8.15, 8.13, 5.6], [2.76, 9.28, 10.33], [10.88, 4.42, 11.81], [12.45, 9.98, 1.56], [6.47, 9.5, 11.89], [1.96, 11.43, 3.35], [12.89, 0.79, 6.67], [13.96, 11.1, 6.24], [0.7, 6.08, 7.46], [3.45, 0.15, 8.84], [8.97, 2.3, 9.57], [6.1, 11.95, 9.03], [0.23, 0.96, 2.05], [10.88, 3.66, 9.55], [4.58, 0.36, 2.93], [7.99, 3.21, 14.13], [9.6, 8.8, 11.05], [7.11, 6.02, 12.37]], "Te": [[7.52, 5.77, 4.99], [7.84, 13.14, 10.58], [3.92, 10.11, 12.35], [8.96, 9.51, 8.61], [0.25, 2.09, 8.01], [6.3, 1.96, 5.99], [1.87, 6.99, 13.11], [10.08, 11.81, 9.67], [12.15, 0.39, 10.15], [4.53, 8.12, 1.78], [9.42, 11.48, 5.74], [10.43, 0.65, 12.36], [1.3, 11.7, 13.61], [1.84, 12.12, 7.02], [13.11, 5.54, 11.63], [13.67, 12.39, 10.54]]}}, "density": {"method": "The volume that VASP's r²SCAN+rVV10 gave after the learned potential's quench.", "known_error": "It was about 4% under the measured density in 32 chalcogenide glasses and films.", "g_per_cm3": 3.64}, "thermal_conductivity": {"method": "Calculated by the harmonic theory of Allen and Feldman, in r²SCAN+rVV10 without spin, by our plane-wave PAW DFT code. That relaxed the cell's atoms again at its volume, to 0.003 eV/Å, and found its force constants by perturbation theory, at 300 eV and Γ. They were interpolated to 4×4×4 wavevectors, with the long-ranged forces of the Born charges. A mode's diffusivity sums its couplings to the others by the heat flux, and we gave that sum's delta function a Gaussian's standard deviation of 0.47 meV, which is four spacings of the lower half of the modes. The modes have Bose–Einstein statistics, and the structure is frozen at every temperature. Anharmonicity, the long free paths of sound waves, any electrons' heat and a film's interfaces are left out.", "known_error": "It usually reads low, and it failed its check on changes. For about 35 chalcogenide glasses and films at room temperature, it gave a median of about 0.75 of the measured value, and 0.6 to 1.15 for eight in ten. Most bulk selenides read about 0.7, as did Ge₂Sb₂Te₅, the best-measured film, while one laboratory's films and two Te-rich glasses mostly read high. It followed the changes among bulk Ge–Ga–Se glasses, but among like tellurides it did worse than assuming none. Other temperatures are unchecked, and many such glasses soften or crystallise below 600 K.", "at_300_k_w_per_m_k": 0.133, "along_x_y_and_z_at_300_k_w_per_m_k": [0.142, 0.134, 0.121], "by_temperature_w_per_m_k": {"100 K": 0.12, "150 K": 0.127, "200 K": 0.13, "250 K": 0.132, "300 K": 0.133, "400 K": 0.134, "500 K": 0.134, "600 K": 0.134}}, "dielectric_response": {"method": "Perturbation theory in r²SCAN+rVV10 by our DFT code, on one shifted k-point, with the ions' part from the harmonic modes at Γ. One soft mode can dominate that part in a cell.", "known_error": "These weren't checked against measurements, and defect levels in a quenched cell's gap can inflate them. In 99 chalcogenide cells the electronic constant was a median 6% above that of a method in VASP, and the static one 9%. In this cell, the program warned that the k-points may be too few for this response.", "electronic_dielectric_constant": 6.74, "static_dielectric_constant": 9.79, "mean_born_charges_e": {"Ge": 2.53, "S": -0.9, "Se": -0.39, "Te": 0.99}}, "run_times": ["r²SCAN+rVV10 relaxation, perturbation theory with a field and Allen–Feldman sums in our DFT code (100 atoms): 785 s on 16 vCPUs (AMD EPYC)."]}